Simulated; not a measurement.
{"layers_of": "Al(CH3)", "formula": "AlCH3", "series": "Only the coverage changes.", "face": "θ-CuAl₂(001)", "about": "Part of a network of reactions for the thermal atomic layer deposition of CuAl2 on itself. The slab was cut from the crystal at rev-vdW-DF2's lattice (a = 6.044, c = 4.870 Å), and is 7.1 Å thick, with its lowest 55% of atoms held and Al outermost. In rev-vdW-DF2 it had the lowest surface energy of 29 endings of 9 low-index faces that aren't polar, each in its smallest cell, at chemical potentials midway between those of the film's equilibria with its two neighbouring solids. In rev-vdW-DF2's tests of this slab with Cl, CO and an adatom, a finer k-mesh than the energies' moved an energy of adsorption by up to 0.07 eV (5.8%), a wider cell (where the site was the same) by 0.02 eV (1.8%), and more held layers by 0.10 eV (8.0%), where the percentages are of those energies' mean size. The film is taken to be this form of the crystal, though it may grow in another, or be amorphous.", "method": "Plane-wave PAW DFT in our DFT code. rev-vdW-DF2 made the structures and vibrations, from starts that learned potentials proposed, and r²SCAN+rVV10, optB88-vdW and RPBE are single points on those structures. optB88-vdW is close kin to rev-vdW-DF2, so their agreement shows little. RPBE has no dispersion, so it binds large fragments too weakly, to the slab and to each other. A star marks what is adsorbed. Energies are electronic, with no zero-point energy unless they say so. PET-MAD ran with D3 dispersion. The slab is Al64Cu24, with its lowest 48 atoms held, in a cell of 1.46 nm² by 27.5 Å, with a dipole correction. Its k-mesh is 3×3 for structures and 3×3 for energies, which are extrapolated from a Gaussian smearing of 0.2 eV. Each energy had a search for lower electronic states. rev-vdW-DF2's also tested for a magnet, and the other methods have spin only where it found one. Each layer is the lowest that was found with every copy whole and touching the slab, and with no atom of the slab over about 1.8 Å from its site. It has to repeat with the cell, so an order that doesn't fit is missed. Copies may not come within bonding distance, of about 1.25 single bonds, except by metal, Si or B atoms, or as bare P. Nothing here tests a layer against breaking up, or against a compound of the film.", "known_errors": ["Against 9 binding energies of H, O and small molecules on Ru, Rh and Ir, derived from measurements, the mean absolute error was 0.33 eV (29% of the mean size) in rev-vdW-DF2, 0.49 (43%) in r²SCAN+rVV10, 0.33 (29%) in optB88-vdW and 0.29 (25%) in RPBE. In rev-vdW-DF2, all of them were too strong. RPBE's error is mostly that of NH₃ and two alkanes, which it binds too weakly or not at all. In rev-vdW-DF2, 7 differences between them of over 0.2 eV (0.61 on average) were 25% off, and 100% had the right sign. So rev-vdW-DF2 missed our pass mark (0.2 eV and 25%, with differences under 50% off and 85% right in sign). Trends between faces are barely tested. No measured case had a halogen, a precursor or a large ligand, or was on Mo or a compound.", "Against the 7 densest layers seen in vacuum on Ru and Rh, the mean absolute error was 0.10 of a layer (17% of the mean size) in rev-vdW-DF2, 0.14 (23%) in r²SCAN+rVV10, 0.10 (17%) in optB88-vdW and 0.08 (14%) in RPBE. Ours end where one more molecule binds by under 30 kT, partly at assumed temperatures, and Cl's and Br's were 56% and 31% too dense in rev-vdW-DF2, though slow sticking may limit the measured ones. Against 2 measured falls of binding with coverage on Ru, the mean absolute error was 0.18 eV (41% of the mean size) in rev-vdW-DF2, 0.15 (34%) in r²SCAN+rVV10, 0.18 (40%) in optB88-vdW and 0.07 (16%) in RPBE. So rev-vdW-DF2 met our pass mark (20% in the layers, and 0.2 eV and 50% in the falls). No measured case was of a large ligand, or on Mo or a compound.", "For 42 random fragments and faces, a search twice as long from another seed differed by 0.010 eV a copy on average over 216 counts (4% of their mean change with coverage), and 0.24 at worst, where no atom of the slab had moved by over 0.8 Å. Where one had, it was 0.037 eV a copy on average over 69 counts (11% of their mean change with coverage), and 0.23 at worst.", "In 54 random cases with no spin in the narrower cells, VASP's r²SCAN+rVV10 gave the changes in a copy's mean energy with coverage within 0.011 eV of this program's on average (2.4% of their mean size), and 0.05 eV at worst."], "search": "At each count the learned potential PET-MAD began 64 to 96 relaxations, of ordered and random arrangements and of changes to the lowest. Another learned potential also ranked the lowest, with short anneals. DFT relaxed up to 5 of each count, and a lower one may exist.", "reaction": "Al(solid) + CH4(g) → Al(CH3)* + 0.5 H2(g)", "how_to_read": "A further copy's energy is the mean for those added since the row before. Structures have z from the clean slab's highest atom, and leave out H. Distances between copies leave out H. Only the last listed copy vibrates, with everything else still, and it needn't be a typical one.", "clean_face_in_rev-vdW-DF2": {"sides_Å": [[12.09, 0.0], [0.0, 12.09]], "repeats_of_its_smallest_cell": 4, "work_function_eV": 4.06, "highest_atoms_Å": "Al 0.95 2.08 -2.29; Al 0.95 8.12 -2.29; Al 6.99 2.08 -2.29; Al 6.99 8.12 -2.29; Al 2.08 5.10 -2.29; Al 2.08 11.14 -2.29; Al 8.12 5.10 -2.29; Al 8.12 11.14 -2.29; Al 3.97 0.94 -2.29; Al 3.97 6.99 -2.29; Al 10.01 0.95 -2.29; Al 10.01 6.99 -2.29; Al 5.10 3.97 -2.29; Al 5.10 10.01 -2.29; Al 11.14 3.97 -2.29; Al 11.14 10.01 -2.29; Cu 3.02 3.02 -0.98; Cu 3.02 9.07 -0.98; Cu 9.07 3.02 -0.98; Cu 9.07 9.07 -0.98; Cu 0.00 0.00 -0.98; Cu 0.00 6.04 -0.98; Cu 6.05 0.00 -0.98; Cu 6.04 6.05 -0.98; Al 3.95 5.12 0.00; Al 3.95 11.16 0.00; Al 9.99 5.12 0.00; Al 9.99 11.16 0.00; Al 5.12 2.09 0.00; Al 5.12 8.14 0.00; Al 11.16 2.09 0.00; Al 11.16 8.14 0.00; Al 0.93 3.95 0.00; Al 0.92 9.99 0.00; Al 6.97 3.95 0.00; Al 6.97 9.99 0.00; Al 2.10 0.93 0.00; Al 2.10 6.97 0.00; Al 8.14 0.93 0.00; Al 8.14 6.97 0.00"}, "layers": [{"copies": 1, "per_nm²": 0.7, "each_further_copy_eV": {"rev-vdW-DF2": 0.43, "r²SCAN+rVV10": 0.44, "optB88-vdW": 0.35, "RPBE": 0.63, "range": "0.28 eV, 61% of their mean size (0.09 eV without RPBE)", "signs": "agree"}, "in_rev-vdW-DF2": {"copies_by_their_bonds": {"Al to 4 Al and 1 Cu": 1}, "bonds_to_the_slab_Å": {"Al–Al": "2.66 to 2.87", "Al–Cu": "2.49"}, "mean_bader_charge_e": 0.37, "work_function_eV": 4.12, "largest_move_of_a_slab_atom_Å": 0.17, "the_last_copy's_wavenumbers_cm-1": "36 52 68 128 137 200 604 635 636 1149 1394 1395 2938 3023 3026", "structure_Å": "Al 12.19 12.07 1.49; C 11.62 12.14 3.38"}}, {"copies": 4, "per_nm²": 2.7, "mean_of_all_copies_eV": {"rev-vdW-DF2": 0.17, "r²SCAN+rVV10": 0.33, "optB88-vdW": -0.03, "RPBE": 0.33}, "in_rev-vdW-DF2": {"copies_by_their_bonds": {"Al to 4 Al": 4}, "bonds_to_the_slab_Å": {"Al–Al": "2.66 to 2.79"}, "to_the_nearest_other_copy_Å": "4.30 to 4.31", "mean_bader_charge_e": 0.24, "work_function_eV": 4.46, "largest_move_of_a_slab_atom_Å": 1.04, "the_last_copy's_wavenumbers_cm-1": "54 72 82 157 192 195 611 640 642 1159 1397 1398 2935 3014 3017", "structure_Å": "Al 0.24 2.95 2.11; C 0.11 2.99 4.08; Al 6.27 2.95 2.11; C 6.12 3.00 4.08; Al 9.30 6.11 2.11; C 9.17 6.05 4.08; Al 3.25 6.12 2.11; C 3.13 6.09 4.08"}}, {"copies": 6, "per_nm²": 4.1, "mean_of_all_copies_eV": {"rev-vdW-DF2": 0.16, "r²SCAN+rVV10": 0.22, "optB88-vdW": 0.0, "RPBE": 0.39}, "in_rev-vdW-DF2": {"copies_by_their_bonds": {"Al to 4 Al": 4, "Al to 4 Al and 1 Cu": 2}, "bonds_to_the_slab_Å": {"Al–Al": "2.63 to 3.10", "Al–Cu": "2.49 to 2.50"}, "to_the_nearest_other_copy_Å": "2.83 to 4.27", "contacts_of_bonding_length_between_copies": {"Al–Al": 2}, "mean_bader_charge_e": 0.31, "work_function_eV": 4.37, "largest_move_of_a_slab_atom_Å": 1.03, "the_last_copy_is_bonded": "Al to 4 Al and 1 Cu", "the_last_copy's_wavenumbers_cm-1": "77 104 119 163 182 198 602 638 645 1151 1388 1393 2928 3012 3018", "structure_Å": "Al 0.18 3.04 2.12; C 0.04 3.07 4.09; Al 6.24 2.82 2.06; C 6.17 3.03 4.03; Al 9.24 6.22 2.07; C 9.17 6.01 4.04; Al 3.25 6.07 2.11; C 3.12 6.03 4.08; Al 6.04 12.13 1.57; C 5.69 11.22 3.29; Al 9.04 8.99 1.56; C 9.16 9.98 3.27"}}, {"copies": 8, "per_nm²": 5.5, "mean_of_all_copies_eV": {"rev-vdW-DF2": 0.03, "r²SCAN+rVV10": 0.15, "optB88-vdW": -0.16, "RPBE": 0.29}, "in_rev-vdW-DF2": {"copies_by_their_bonds": {"Al to 4 Al": 8}, "bonds_to_the_slab_Å": {"Al–Al": "2.71 to 2.72"}, "to_the_nearest_other_copy_Å": "4.27", "mean_bader_charge_e": 0.07, "work_function_eV": 4.52, "largest_move_of_a_slab_atom_Å": 0.95, "the_last_copy's_wavenumbers_cm-1": "67 88 106 167 171 192 609 639 641 1158 1396 1398 2930 3010 3012", "structure_Å": "Al 0.01 3.02 2.14; C 0.04 3.02 4.11; Al 6.05 9.07 2.14; C 6.09 9.07 4.11; Al 6.04 3.02 2.14; C 6.00 3.02 4.11; Al 9.07 6.04 2.14; C 9.06 6.00 4.11; Al 3.02 12.08 2.14; C 3.02 12.05 4.11; Al 3.02 6.05 2.13; C 3.02 6.09 4.11; Al 12.08 9.07 2.14; C 12.05 9.07 4.11; Al 9.07 0.01 2.14; C 9.07 0.04 4.11"}}, {"copies": 10, "per_nm²": 6.8, "mean_of_all_copies_eV": {"rev-vdW-DF2": 0.11, "r²SCAN+rVV10": 0.17, "optB88-vdW": -0.04, "RPBE": 0.44}, "in_rev-vdW-DF2": {"copies_by_their_bonds": {"Al to 4 Al": 10}, "bonds_to_the_slab_Å": {"Al–Al": "2.67 to 2.80"}, "to_the_nearest_other_copy_Å": "3.03 to 3.84", "contacts_of_bonding_length_between_copies": {"Al–Al": 6}, "mean_bader_charge_e": 0.07, "work_function_eV": 4.48, "largest_move_of_a_slab_atom_Å": 0.97, "the_last_copy's_wavenumbers_cm-1": "110 140 167 177 201 204 601 638 647 1155 1396 1397 2932 3008 3016", "structure_Å": "Al 9.15 6.04 2.11; C 9.54 6.11 4.05; Al 9.09 0.00 2.10; C 9.24 -0.08 4.07; Al 3.03 11.99 2.11; C 2.97 11.63 4.05; Al 2.94 6.13 2.14; C 2.56 6.50 4.05; Al 12.05 9.08 2.10; C 11.90 9.16 4.07; Al 6.09 2.98 2.12; C 6.51 2.62 4.03; Al 12.01 3.02 2.11; C 11.60 2.98 4.05; Al 6.12 6.12 2.11; C 5.99 6.01 4.10; Al 2.96 2.94 2.12; C 3.07 2.96 4.11; Al 6.05 9.14 2.11; C 6.08 9.53 4.05"}}, {"copies": 12, "per_nm²": 8.2, "mean_of_all_copies_eV": {"rev-vdW-DF2": 0.23, "r²SCAN+rVV10": 0.25, "optB88-vdW": 0.1, "RPBE": 0.63}, "in_rev-vdW-DF2": {"copies_by_their_bonds": {"Al to 4 Al": 12}, "bonds_to_the_slab_Å": {"Al–Al": "2.68 to 2.78"}, "to_the_nearest_other_copy_Å": "2.97 to 3.02", "contacts_of_bonding_length_between_copies": {"Al–Al": 12}, "mean_bader_charge_e": 0.05, "work_function_eV": 4.41, "largest_move_of_a_slab_atom_Å": 0.94, "the_last_copy's_wavenumbers_cm-1": "129 158 171 196 229 271 567 608 626 1142 1389 1396 2966 3045 3060", "structure_Å": "Al 9.13 6.04 2.08; C 9.56 6.04 4.02; Al 9.13 12.08 2.08; C 9.56 12.09 4.02; Al 12.02 3.02 2.08; C 11.60 3.02 4.02; Al 2.91 0.00 2.11; C 2.22 0.00 3.98; Al 2.91 6.04 2.11; C 2.22 6.05 3.98; Al 6.15 9.06 2.11; C 6.84 9.07 3.98; Al 2.91 9.06 2.13; C 3.20 9.07 4.11; Al 12.02 9.06 2.08; C 11.59 9.07 4.02; Al 6.16 6.04 2.13; C 5.86 6.04 4.10; Al 6.16 12.08 2.13; C 5.86 12.09 4.10; Al 6.15 3.02 2.11; C 6.84 3.02 3.98; Al 2.91 3.02 2.13; C 3.20 3.02 4.11"}}, {"copies": 13, "per_nm²": 8.9, "mean_of_all_copies_eV": {"rev-vdW-DF2": 0.33, "r²SCAN+rVV10": 0.34, "optB88-vdW": 0.21, "RPBE": 0.76}, "in_rev-vdW-DF2": {"copies_by_their_bonds": {"Al to 4 Al": 13}, "bonds_to_the_slab_Å": {"Al–Al": "2.65 to 2.85"}, "to_the_nearest_other_copy_Å": "2.97 to 3.05", "contacts_of_bonding_length_between_copies": {"Al–Al": 19}, "mean_bader_charge_e": 0.02, "work_function_eV": 4.37, "largest_move_of_a_slab_atom_Å": 0.95, "the_last_copy's_wavenumbers_cm-1": "124 156 170 219 262 381 562 610 637 1146 1397 1411 2984 3061 3101", "structure_Å": "Al 3.04 6.00 2.11; C 3.08 5.90 4.10; Al 9.05 3.00 2.21; C 9.18 3.12 4.20; Al 6.00 2.90 2.09; C 5.82 2.55 4.03; Al 9.02 12.06 2.08; C 8.61 11.83 4.00; Al 9.03 6.15 2.08; C 8.97 6.97 3.89; Al 6.04 5.98 2.18; C 6.19 5.71 4.15; Al 12.03 8.99 2.11; C 11.90 9.12 4.09; Al 3.09 9.13 2.21; C 2.97 9.07 4.19; Al 6.10 9.11 2.08; C 6.31 9.39 4.04; Al 3.00 0.02 2.07; C 3.36 0.28 4.01; Al 0.14 3.05 2.07; C 0.96 2.93 3.88; Al 12.07 6.02 2.14; C 11.74 5.69 4.09; Al 12.05 12.08 2.14; C 11.76 12.25 4.11"}}, {"copies": 14, "per_nm²": 9.6, "mean_of_all_copies_eV": {"rev-vdW-DF2": 0.44, "r²SCAN+rVV10": 0.4, "optB88-vdW": 0.36, "RPBE": 0.91}, "in_rev-vdW-DF2": {"copies_by_their_bonds": {"Al to 4 Al and 1 Cu": 7, "Al to 3 Al": 4, "Al to 2 Al": 3}, "bonds_to_the_slab_Å": {"Al–Al": "2.61 to 2.91", "Al–Cu": "2.52 to 2.65"}, "to_the_nearest_other_copy_Å": "2.74 to 2.86", "contacts_of_bonding_length_between_copies": {"Al–Al": 14}, "work_function_eV": 4.29, "largest_move_of_a_slab_atom_Å": 0.36, "the_last_copy_is_bonded": "Al to 4 Al and 1 Cu", "the_last_copy's_wavenumbers_cm-1": "141 168 202 216 244 411 595 605 615 1139 1399 1407 2965 3057 3094", "structure_Å": "Al 5.63 9.56 2.17; C 5.71 9.45 4.16; Al 11.62 9.65 2.16; C 11.77 9.65 4.15; Al 2.53 5.41 2.20; C 2.56 5.56 4.20; Al 0.14 0.21 1.57; C 0.97 0.39 3.37; Al 6.07 0.23 1.60; C 5.45 0.30 3.49; Al 12.06 6.18 1.58; C 11.72 6.42 3.51; Al 6.13 6.38 1.55; C 5.63 6.14 3.44; Al 3.18 2.77 1.63; C 3.29 2.60 3.61; Al 9.00 8.90 1.57; C 8.74 8.88 3.54; Al 9.55 0.59 2.25; C 9.25 0.24 4.20; Al 10.61 3.17 2.29; C 11.41 3.07 4.11; Al 8.70 5.30 2.22; C 8.73 5.62 4.19; Al 7.77 2.68 2.34; C 7.25 2.77 4.27; Al 2.97 8.91 1.56; C 2.70 8.89 3.53"}}, {"copies": 16, "per_nm²": 10.9, "each_further_copy_eV": {"rev-vdW-DF2": 1.9, "r²SCAN+rVV10": 2.24, "optB88-vdW": 1.76, "RPBE": 2.77, "range": "1.01 eV, 47% of their mean size (0.48 eV without RPBE)", "signs": "agree"}, "mean_of_all_copies_eV": {"rev-vdW-DF2": 0.62, "r²SCAN+rVV10": 0.63, "optB88-vdW": 0.53, "RPBE": 1.14}, "in_rev-vdW-DF2": {"copies_by_their_bonds": {"Al to 3 Al": 7, "Al to 4 Al and 1 Cu": 5, "Al to 2 Al": 3, "no bond to the slab": 1}, "bonds_to_the_slab_Å": {"Al–Al": "2.60 to 3.16", "Al–Cu": "2.42 to 2.60"}, "to_the_nearest_other_copy_Å": "2.65 to 2.81", "contacts_of_bonding_length_between_copies": {"Al–Al": 27}, "mean_bader_charge_e": 0.1, "work_function_eV": 4.47, "largest_move_of_a_slab_atom_Å": 0.79, "the_last_copy_is_bonded": "Al to 3 Al", "the_last_copy's_wavenumbers_cm-1": "108 177 203 245 309 368 574 630 665 1154 1417 1422 3001 3079 3098", "structure_Å": "Al 6.04 0.32 1.65; C 5.61 0.73 3.54; Al 2.46 5.08 2.23; C 2.57 5.58 4.18; Al 6.14 5.78 1.37; C 5.56 6.76 2.96; Al 8.66 5.02 2.35; C 8.47 5.58 4.27; Al 1.78 2.42 2.69; C 2.22 2.34 4.67; Al 8.82 2.31 2.71; C 8.35 2.31 4.68; Al 1.85 11.78 2.40; C 2.60 11.36 4.20; Al 8.98 11.69 2.45; C 8.51 11.18 4.33; Al 3.03 9.04 1.45; C 2.32 8.44 3.18; Al 11.32 3.70 2.62; C 11.38 4.40 4.51; Al 9.42 9.07 1.41; C 8.53 8.36 2.99; Al 5.41 9.86 2.27; C 5.47 9.55 4.27; Al 12.16 6.12 1.43; C 11.58 7.12 3.01; Al 11.40 1.08 3.24; C 11.44 1.06 5.25; Al 11.50 10.58 2.54; C 11.45 9.90 4.46; Al 4.61 3.37 2.23; C 5.31 3.78 4.06"}}], "denser_layers": "With 17 copies PET-MAD's relaxations left no such layer: a copy broke up (28 starts); a copy rose out of contact with the slab (2 starts); two copies came within bonding distance (2 starts). DFT didn't try that count. So the last row is where the search ended, and a real layer may saturate before or after it.", "unevenness": "In rev-vdW-DF2 these counts lie above patches of a thinner and a denser layer: 4 (0.55 eV a cell), 6 (0.75 eV a cell). Either the copies gather into islands, or the denser layer rebuilds the face, or the cell or the search missed a lower arrangement.", "lower_structures": ["In rev-vdW-DF2, with 16 in the cell, a start in which a copy broke up ended 3.25 eV a cell lower, so that layer is at best metastable."], "whether_the_methods_agree_on_further_copies": {"margin_eV": 0.05, "on_each_member's_sign": {"agree": 2, "disagree": 0}, "on_each_pair's_order": {"agree": 1, "disagree": 0}}, "doubts": ["Some of these results are doubtful; see the notes after them."], "notes_on_the_results": {"doubts": ["With 4, 6, 8, 10, 12, 13 in the cell, atoms of the slab move by up to 1.0 Å, which the listed structures don't show. So those energies include a lifting of atoms or a rebuilding of the face, which wasn't searched for itself. They can lie several eV a cell above the lowest, so no further copy's energy is listed between such a row and the next."]}, "run_times": ["a search for a fragment's layers with the learned potential PET-MAD (188 atoms): 5,658 s on 16 vCPUs (AMD EPYC).", "anneals by molecular dynamics, and relaxations with a learned potential, and not DFT, 9 runs (93 to 168 atoms): 94 to 166 s each on one shared H100.", "relaxations with a learned potential, and not DFT, 9 runs (93 to 168 atoms): 1 to 4 s each on one shared H100.", "rev-vdW-DF2 relaxation of a slab in our DFT code, 39 runs (88 to 168 atoms): 45 to 686 s each on 16 vCPUs (AMD EPYC, Intel Xeon).", "rev-vdW-DF2 single point on a slab in our DFT code, with a search for lower electronic states, 11 runs (88 to 168 atoms): 40 to 409 s each on 16 vCPUs (AMD EPYC).", "r²SCAN+rVV10 single point on a slab in our DFT code, with a search for lower electronic states, 10 runs (88 to 168 atoms): 124 to 224 s each on 16 vCPUs (AMD EPYC).", "optB88-vdW single point on a slab in our DFT code, with a search for lower electronic states, 10 runs (88 to 168 atoms): 53 to 66 s each on 16 vCPUs (AMD EPYC).", "RPBE single point on a slab in our DFT code, with a search for lower electronic states, 10 runs (88 to 168 atoms): 32 to 60 s each on 16 vCPUs (AMD EPYC).", "rev-vdW-DF2 force constants of an adsorbate by finite differences in our DFT code, 9 runs (93 to 168 atoms): 755 to 1,159 s each on 16 vCPUs (AMD EPYC)."]}